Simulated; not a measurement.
{"material": "amorphous Mg₀.₉La₀.₁O₀.₆₄N₀.₂₇ on 4H-SiC", "family": "amorphous insulators on GaN and silicon carbide", "design": {"channel": "4H-SiC", "host": "Mg", "guest": "La", "share": 0.1, "nitrogen": 0.3}, "what": "one periodic stack of amorphous Mg₀.₉La₀.₁O₀.₆₄N₀.₂₇ and 4H-SiC(0001), with two interfaces", "formula": "La7Mg58C120H24N21O49Si120", "method": "Quenched from the melt with the learned potential PET-MAD, and partly relaxed in r²SCAN with the channel's inner planes held. The barriers use this stack's line-up, HSE06 edges for the channel, and dielectric-dependent PBE0 edges for the vibrating glass. The channel is two mirrored halves, whose backs are capped with hydrogen and face each other across a gap.", "check_against_measurements": {"summary": "Barriers for holes were compared with 18 photoemission values from three groups, mostly of simple oxides on GaN. A change of insulator within one group's values was 0.63 eV off, against 1.03 eV for predicting no change, but among the metal oxides alone it was hardly better than predicting no change. Barriers for electrons failed the same check (1.6 eV off, no better than no change), and oxynitrides, the interface's own dipole and the other properties are unchecked.", "properties": {"barrier for holes": {"bar": "missed, with an error in a change of 0.63 eV, where 0.5 was allowed and predicting no change gives 1.03", "least_change_taken_as_resolved": "0.65 eV"}}, "failed": {"barrier for electrons": "an error in a change of 1.63 eV, against a bar of 0.50 and 1.60 for predicting no change"}}, "known_limit": "Against 12 measured cases on GaN and SiC, ten of this method's conduction edges were within about 0.8 eV, as often high as low. MgO's was about 3 eV too low, and that of an oxide of Al and Ti 1.5 eV too high. So a change in the barrier for electrons between insulators was no better than predicting none.", "caveats": ["By our own rule, a cell is partly crystallised if its cations' strongest Bragg peak is over half a perfect crystal's. Glassy ones have 0.15 to 0.4 of it, and some lie between.", "The hybrid's gaps of these glasses can miss those of real films by about 2 eV either way. Silica's is 9.9 eV against a measured 8.9 (Afanas'ev and Stesmans, 2000), and MgO's barriers on GaN are 2.3 eV for holes and 0.1 for electrons, against a measured 1.2 and 2.8 (Supardan and colleagues, 2019)."], "why_null": "On GaN, this method put the conduction edge about 3 eV too low for MgO, and 1.5 eV too high for an oxide of Al and Ti, so it gives no barrier for electrons for insulators like those.", "quench_ps": 13.8, "partly_crystallised": false, "strongest_bragg_peak_of_the_cations": 0.268, "barriers_ev": {"electrons": null, "holes": 1.787}, "r2scan_gap_at_one_k_point_ev": 1.136, "largest_force_left_ev_angstrom": 0.122, "structure_from_learned_potential": {"lattice_angstrom": [[9.228, 5.328, 0.0], [-9.228, 5.328, 0.0], [0.0, 0.0, 47.103]], "sites_fractional": [["Si", 0.9999, 0.5086, 0.5848], ["Si", 0.1694, 0.8368, 0.5826], ["Si", 0.0037, 0.0031, 0.5807], ["Si", 0.1699, 0.3352, 0.5826], ["Si", 0.3311, 0.6625, 0.5846], ["Si", 0.3366, 0.1703, 0.5808], ["Si", 0.5017, 0.5016, 0.581], ["Si", 0.6709, 0.8405, 0.5826], ["Si", 0.5017, 0.999, 0.5824], ["Si", 0.6646, 0.3331, 0.5828], ["Si", 0.8336, 0.6701, 0.5812], ["Si", 0.8347, 0.1733, 0.5818], ["C", 0.1677, 0.6682, 0.5692], ["C", 0.3373, 0.0033, 0.5686], ["C", 0.1689, 0.1693, 0.5682], ["C", 0.334, 0.4999, 0.5687], ["C", 0.4991, 0.8322, 0.5694], ["C", 0.5011, 0.3358, 0.5677], ["C", 0.6676, 0.6704, 0.5685], ["C", 0.8376, 0.0066, 0.5684], ["C", 0.6665, 0.1668, 0.5686], ["C", 0.8326, 0.5019, 0.5691], ["C", 0.0007, 0.8353, 0.5682], ["C", 0.0031, 0.3396, 0.5701], ["Si", 0.1667, 0.6666, 0.5293], ["Si", 0.3343, 0.0002, 0.5285], ["Si", 0.167, 0.1674, 0.5282], ["Si", 0.3331, 0.5001, 0.5286], ["Si", 0.4991, 0.8328, 0.5291], ["Si", 0.5004, 0.3338, 0.5281], ["Si", 0.6667, 0.6672, 0.5284], ["Si", 0.8338, 0.0012, 0.5284], ["Si", 0.6664, 0.1664, 0.5286], ["Si", 0.8336, 0.5004, 0.5289], ["Si", 1.0, 0.8332, 0.5283], ["Si", 0.0008, 0.3351, 0.5292], ["C", 0.1667, 0.5, 0.5151], ["C", 0.3333, 0.8333, 0.5151], ["C", 0.1667, 1.0, 0.5151], ["C", 0.3333, 0.3333, 0.5151], ["C", 0.5, 0.6667, 0.5151], ["C", 0.5, 0.1667, 0.5151], ["C", 0.6667, 0.5, 0.5151], ["C", 0.8333, 0.8333, 0.5151], ["C", 0.6667, 1.0, 0.5151], ["C", 0.8333, 0.3333, 0.5151], ["C", 0.0, 0.6667, 0.5151], ["C", 0.0, 0.1667, 0.5151], ["Si", 0.1667, 0.5, 0.4749], ["Si", 0.3333, 0.8333, 0.4749], ["Si", 0.1667, 1.0, 0.4749], ["Si", 0.3333, 0.3333, 0.4749], ["Si", 0.5, 0.6667, 0.4749], ["Si", 0.5, 0.1667, 0.4749], ["Si", 0.6667, 0.5, 0.4749], ["Si", 0.8333, 0.8333, 0.4749], ["Si", 0.6667, 1.0, 0.4749], ["Si", 0.8333, 0.3333, 0.4749], ["Si", 0.0, 0.6667, 0.4749], ["Si", 0.0, 0.1667, 0.4749], ["C", 0.1667, 0.6667, 0.4615], ["C", 0.3333, 0.0, 0.4615], ["C", 0.1667, 0.1667, 0.4615], ["C", 0.3333, 0.5, 0.4615], ["C", 0.5, 0.8333, 0.4615], ["C", 0.5, 0.3333, 0.4615], ["C", 0.6667, 0.6667, 0.4615], ["C", 0.8333, 0.0, 0.4615], ["C", 0.6667, 0.1667, 0.4615], ["C", 0.8333, 0.5, 0.4615], ["C", 0.0, 0.8333, 0.4615], ["C", 0.0, 0.3333, 0.4615], ["Si", 0.1667, 0.6667, 0.4214], ["Si", 0.3333, 0.0, 0.4214], ["Si", 0.1667, 0.1667, 0.4214], ["Si", 0.3333, 0.5, 0.4214], ["Si", 0.5, 0.8333, 0.4214], ["Si", 0.5, 0.3333, 0.4214], ["Si", 0.6667, 0.6667, 0.4214], ["Si", 0.8333, 0.0, 0.4214], ["Si", 0.6667, 0.1667, 0.4214], ["Si", 0.8333, 0.5, 0.4214], ["Si", 0.0, 0.8333, 0.4214], ["Si", 0.0, 0.3333, 0.4214], ["C", 1.0, 0.5, 0.4082], ["C", 0.1667, 0.8333, 0.4082], ["C", 0.0, 0.0, 0.4082], ["C", 0.1667, 0.3333, 0.4082], ["C", 0.3333, 0.6667, 0.4082], ["C", 0.3333, 0.1667, 0.4082], ["C", 0.5, 0.5, 0.4082], ["C", 0.6667, 0.8333, 0.4082], ["C", 0.5, 1.0, 0.4082], ["C", 0.6667, 0.3333, 0.4082], ["C", 0.8333, 0.6667, 0.4082], ["C", 0.8333, 0.1667, 0.4082], ["Si", 1.0, 0.5, 0.368], ["Si", 0.1667, 0.8333, 0.368], ["Si", 0.0, 0.0, 0.368], ["Si", 0.1667, 0.3333, 0.368], ["Si", 0.3333, 0.6667, 0.368], ["Si", 0.3333, 0.1667, 0.368], ["Si", 0.5, 0.5, 0.368], ["Si", 0.6667, 0.8333, 0.368], ["Si", 0.5, 1.0, 0.368], ["Si", 0.6667, 0.3333, 0.368], ["Si", 0.8333, 0.6667, 0.368], ["Si", 0.8333, 0.1667, 0.368], ["C", 0.1667, 0.6667, 0.3546], ["C", 0.3333, 0.0, 0.3546], ["C", 0.1667, 0.1667, 0.3546], ["C", 0.3333, 0.5, 0.3546], ["C", 0.5, 0.8333, 0.3546], ["C", 0.5, 0.3333, 0.3546], ["C", 0.6667, 0.6667, 0.3546], ["C", 0.8333, 0.0, 0.3546], ["C", 0.6667, 0.1667, 0.3546], ["C", 0.8333, 0.5, 0.3546], ["C", 0.0, 0.8333, 0.3546], ["C", 0.0, 0.3333, 0.3546], ["H", 0.1667, 0.6667, 0.3319], ["H", 0.3333, 0.0, 0.3319], ["H", 0.1667, 0.1667, 0.3319], ["H", 0.3333, 0.5, 0.3319], ["H", 0.5, 0.8333, 0.3319], ["H", 0.5, 0.3333, 0.3319], ["H", 0.6667, 0.6667, 0.3319], ["H", 0.8333, 0.0, 0.3319], ["H", 0.6667, 0.1667, 0.3319], ["H", 0.8333, 0.5, 0.3319], ["H", 0.0, 0.8333, 0.3319], ["H", 0.0, 0.3333, 0.3319], ["Si", 0.9962, 0.4983, 0.0006], ["Si", 0.1696, 0.8387, 0.0009], ["Si", 0.9981, 0.9983, 0.0019], ["Si", 0.159, 0.3301, 0.9976], ["Si", 0.3324, 0.669, 0.9974], ["Si", 0.3334, 0.1703, 0.0005], ["Si", 0.4977, 0.4996, 0.9982], ["Si", 0.6616, 0.8292, 0.9989], ["Si", 0.5009, 0.0026, 0.9965], ["Si", 0.6654, 0.3353, 0.0007], ["Si", 0.8355, 0.6685, 0.998], ["Si", 0.8288, 0.1688, 0.0019], ["C", 0.1654, 0.6678, 0.0127], ["C", 0.3361, 0.0038, 0.013], ["C", 0.1647, 0.1673, 0.0133], ["C", 0.329, 0.4992, 0.012], ["C", 0.4989, 0.8348, 0.012], ["C", 0.4989, 0.335, 0.0136], ["C", 0.6664, 0.6668, 0.0124], ["C", 0.8292, 0.9985, 0.013], ["C", 0.6627, 0.1671, 0.0137], ["C", 0.8321, 0.5014, 0.0136], ["C", 0.0004, 0.8337, 0.0139], ["C", 0.9977, 0.3331, 0.0138], ["Si", 0.1668, 0.6667, 0.053], ["Si", 0.3345, 0.0008, 0.0531], ["Si", 0.1668, 0.1674, 0.0533], ["Si", 0.3325, 0.5, 0.0523], ["Si", 0.4997, 0.8334, 0.0525], ["Si", 0.4998, 0.3338, 0.0534], ["Si", 0.6663, 0.6666, 0.0527], ["Si", 0.832, 0.9991, 0.0534], ["Si", 0.6653, 0.1663, 0.0534], ["Si", 0.833, 0.5005, 0.0534], ["Si", 0.9999, 0.8329, 0.0536], ["Si", 0.0003, 0.3337, 0.0535], ["C", 0.1667, 0.5, 0.0667], ["C", 0.3333, 0.8333, 0.0667], ["C", 0.1667, 1.0, 0.0667], ["C", 0.3333, 0.3333, 0.0667], ["C", 0.5, 0.6667, 0.0667], ["C", 0.5, 0.1667, 0.0667], ["C", 0.6667, 0.5, 0.0667], ["C", 0.8333, 0.8333, 0.0667], ["C", 0.6667, 1.0, 0.0667], ["C", 0.8333, 0.3333, 0.0667], ["C", 0.0, 0.6667, 0.0667], ["C", 0.0, 0.1667, 0.0667], ["Si", 0.1667, 0.5, 0.1069], ["Si", 0.3333, 0.8333, 0.1069], ["Si", 0.1667, 1.0, 0.1069], ["Si", 0.3333, 0.3333, 0.1069], ["Si", 0.5, 0.6667, 0.1069], ["Si", 0.5, 0.1667, 0.1069], ["Si", 0.6667, 0.5, 0.1069], ["Si", 0.8333, 0.8333, 0.1069], ["Si", 0.6667, 1.0, 0.1069], ["Si", 0.8333, 0.3333, 0.1069], ["Si", 0.0, 0.6667, 0.1069], ["Si", 0.0, 0.1667, 0.1069], ["C", 0.1667, 0.6667, 0.1203], ["C", 0.3333, 0.0, 0.1203], ["C", 0.1667, 0.1667, 0.1203], ["C", 0.3333, 0.5, 0.1203], ["C", 0.5, 0.8333, 0.1203], ["C", 0.5, 0.3333, 0.1203], ["C", 0.6667, 0.6667, 0.1203], ["C", 0.8333, 0.0, 0.1203], ["C", 0.6667, 0.1667, 0.1203], ["C", 0.8333, 0.5, 0.1203], ["C", 0.0, 0.8333, 0.1203], ["C", 0.0, 0.3333, 0.1203], ["Si", 0.1667, 0.6667, 0.1604], ["Si", 0.3333, 0.0, 0.1604], ["Si", 0.1667, 0.1667, 0.1604], ["Si", 0.3333, 0.5, 0.1604], ["Si", 0.5, 0.8333, 0.1604], ["Si", 0.5, 0.3333, 0.1604], ["Si", 0.6667, 0.6667, 0.1604], ["Si", 0.8333, 0.0, 0.1604], ["Si", 0.6667, 0.1667, 0.1604], ["Si", 0.8333, 0.5, 0.1604], ["Si", 0.0, 0.8333, 0.1604], ["Si", 0.0, 0.3333, 0.1604], ["C", 1.0, 0.5, 0.1736], ["C", 0.1667, 0.8333, 0.1736], ["C", 0.0, 0.0, 0.1736], ["C", 0.1667, 0.3333, 0.1736], ["C", 0.3333, 0.6667, 0.1736], ["C", 0.3333, 0.1667, 0.1736], ["C", 0.5, 0.5, 0.1736], ["C", 0.6667, 0.8333, 0.1736], ["C", 0.5, 1.0, 0.1736], ["C", 0.6667, 0.3333, 0.1736], ["C", 0.8333, 0.6667, 0.1736], ["C", 0.8333, 0.1667, 0.1736], ["Si", 1.0, 0.5, 0.2138], ["Si", 0.1667, 0.8333, 0.2138], ["Si", 0.0, 0.0, 0.2138], ["Si", 0.1667, 0.3333, 0.2138], ["Si", 0.3333, 0.6667, 0.2138], ["Si", 0.3333, 0.1667, 0.2138], ["Si", 0.5, 0.5, 0.2138], ["Si", 0.6667, 0.8333, 0.2138], ["Si", 0.5, 1.0, 0.2138], ["Si", 0.6667, 0.3333, 0.2138], ["Si", 0.8333, 0.6667, 0.2138], ["Si", 0.8333, 0.1667, 0.2138], ["C", 0.1667, 0.6667, 0.2272], ["C", 0.3333, 0.0, 0.2272], ["C", 0.1667, 0.1667, 0.2272], ["C", 0.3333, 0.5, 0.2272], ["C", 0.5, 0.8333, 0.2272], ["C", 0.5, 0.3333, 0.2272], ["C", 0.6667, 0.6667, 0.2272], ["C", 0.8333, 0.0, 0.2272], ["C", 0.6667, 0.1667, 0.2272], ["C", 0.8333, 0.5, 0.2272], ["C", 0.0, 0.8333, 0.2272], ["C", 0.0, 0.3333, 0.2272], ["H", 0.1667, 0.6667, 0.2499], ["H", 0.3333, 0.0, 0.2499], ["H", 0.1667, 0.1667, 0.2499], ["H", 0.3333, 0.5, 0.2499], ["H", 0.5, 0.8333, 0.2499], ["H", 0.5, 0.3333, 0.2499], ["H", 0.6667, 0.6667, 0.2499], ["H", 0.8333, 0.0, 0.2499], ["H", 0.6667, 0.1667, 0.2499], ["H", 0.8333, 0.5, 0.2499], ["H", 0.0, 0.8333, 0.2499], ["H", 0.0, 0.3333, 0.2499], ["N", 0.9599, 0.5764, 0.7222], ["N", 0.6173, 0.296, 0.7289], ["O", 0.3338, 0.2437, 0.8315], ["O", 0.9995, 0.8085, 0.82], ["Mg", 0.7131, 0.6084, 0.8774], ["La", 0.1308, 0.7253, 0.7657], ["Mg", 0.5143, 0.3435, 0.9428], ["O", 0.3407, 0.3127, 0.7299], ["Mg", 0.1251, 0.1921, 0.8219], ["Mg", 0.3402, 0.0163, 0.6352], ["Mg", 0.0088, 0.9403, 0.7897], ["Mg", 0.4991, 0.3379, 0.6383], ["Mg", 0.0063, 0.8428, 0.6365], ["Mg", 0.5185, 0.7262, 0.8626], ["Mg", 0.0472, 0.7276, 0.6929], ["N", 0.1444, 0.0013, 0.9143], ["Mg", 0.8849, 0.903, 0.8383], ["Mg", 0.8835, 0.2417, 0.8822], ["N", 0.8873, 0.0994, 0.912], ["Mg", 0.8896, 0.168, 0.7067], ["Mg", 0.3036, 0.9716, 0.6902], ["O", 0.8304, 0.6773, 0.6172], ["N", 0.6834, 0.8534, 0.6182], ["Mg", 0.684, 0.6485, 0.6905], ["Mg", 0.1844, 0.6937, 0.6359], ["Mg", 0.9212, 0.2187, 0.7851], ["Mg", 0.9702, 0.3105, 0.9414], ["N", 0.6886, 0.1321, 0.8604], ["O", 0.664, 0.8297, 0.9623], ["O", 0.53, 0.8341, 0.7601], ["Mg", 0.2066, 0.2878, 0.6996], ["Mg", 0.2071, 0.8456, 0.8261], ["O", 0.1755, 0.1329, 0.78], ["Mg", 0.7843, 0.4287, 0.6997], ["O", 0.9772, 0.8522, 0.753], ["O", 0.8954, 0.7737, 0.6765], ["Mg", 0.6741, 0.1851, 0.9425], ["O", 0.0598, 0.0749, 0.8562], ["O", 0.991, 0.4917, 0.9655], ["O", 0.3906, 0.5482, 0.841], ["Mg", 0.7068, 0.9689, 0.889], ["La", 0.7638, 0.9023, 0.7492], ["Mg", 0.4814, 0.9642, 0.864], ["O", 0.0243, 0.4184, 0.8619], ["Mg", 0.6636, 0.1739, 0.6387], ["La", 0.3894, 0.6926, 0.7063], ["O", 0.34, 0.3212, 0.6665], ["Mg", 0.1507, 0.1489, 0.9459], ["O", 0.666, 0.6398, 0.7327], ["Mg", 0.4918, 0.8357, 0.9409], ["O", 0.4524, 0.4483, 0.7847], ["O", 0.0342, 0.102, 0.7191], ["N", 0.8609, 0.0017, 0.8], ["La", 0.4091, 0.6699, 0.7957], ["O", 0.9717, 0.126, 0.6662], ["N", 0.9942, 0.518, 0.6215], ["Mg", 0.7909, 0.3589, 0.7597], ["O", 0.3378, 0.1767, 0.616], ["Mg", 0.6699, 0.6497, 0.9444], ["Mg", 0.0688, 0.4651, 0.7275], ["Mg", 0.366, 0.5055, 0.6436], ["La", 0.5163, 0.0467, 0.7599], ["N", 0.6544, 0.3265, 0.6182], ["Mg", 0.8304, 0.4992, 0.9421], ["O", 0.6644, 0.5047, 0.9132], ["O", 0.0112, 0.0093, 0.6162], ["O", 0.6677, 0.3379, 0.9656], ["O", 0.1784, 0.8501, 0.9656], ["O", 0.6635, 0.4681, 0.6719], ["O", 0.1775, 0.3274, 0.618], ["O", 0.332, 0.1761, 0.9651], ["N", 0.4964, 0.4959, 0.9625], ["Mg", 0.6632, 0.325, 0.8903], ["Mg", 0.4903, 0.4429, 0.8267], ["O", 0.8593, 0.5502, 0.7791], ["N", 0.7495, 0.8106, 0.8718], ["Mg", 0.8504, 0.6001, 0.8181], ["O", 0.0665, 0.6811, 0.9139], ["O", 0.6835, 0.0188, 0.7165], ["N", 0.5278, 0.6782, 0.6709], ["O", 0.2682, 0.9464, 0.7302], ["N", 0.3271, 0.6466, 0.6207], ["La", 0.3015, 0.1701, 0.8777], ["Mg", 0.5349, 0.433, 0.7484], ["Mg", 0.2488, 0.3423, 0.7686], ["O", 0.2412, 0.7697, 0.6777], ["Mg", 0.6262, 0.1479, 0.6995], ["O", 0.1695, 0.0033, 0.667], ["Mg", 0.8072, 0.5014, 0.6354], ["Mg", 0.8336, 0.0095, 0.95], ["Mg", 0.1626, 0.4885, 0.833], ["N", 0.173, 0.8497, 0.6179], ["Mg", 0.1521, 0.6673, 0.9497], ["Mg", 0.3449, 0.1529, 0.7985], ["O", 0.241, 0.5881, 0.7509], ["N", 0.8478, 0.6741, 0.9623], ["Mg", 0.1646, 0.8505, 0.8929], ["Mg", 0.1789, 0.1647, 0.6402], ["Mg", 0.6937, 0.0257, 0.8211], ["N", 0.7068, 0.1937, 0.7919], ["Mg", 0.9649, 0.9875, 0.8924], ["N", 0.1431, 0.3178, 0.9612], ["Mg", 0.9975, 0.9805, 0.6861], ["Mg", 0.8439, 0.6471, 0.7451], ["Mg", 0.9842, 0.5145, 0.8908], ["O", 0.4795, 0.1206, 0.6712], ["O", 0.9927, 0.9923, 0.9667], ["Mg", 0.7061, 0.2834, 0.8311], ["Mg", 0.6612, 0.6775, 0.6348], ["O", 0.5036, 0.9964, 0.6187], ["O", 0.1227, 0.3492, 0.8011], ["O", 0.8319, 0.1776, 0.6174], ["O", 0.8028, 0.2719, 0.6781], ["O", 0.8214, 0.1684, 0.9671], ["Mg", 0.1624, 0.0523, 0.7412], ["N", 0.3292, 0.6723, 0.9611], ["O", 0.2901, 0.9466, 0.8617], ["Mg", 0.8526, 0.0224, 0.633], ["O", 0.927, 0.2835, 0.7446], ["N", 0.5052, 0.0097, 0.9603], ["O", 0.48, 0.1943, 0.9124], ["Mg", 0.5034, 0.8149, 0.6367], ["O", 0.5084, 0.8511, 0.8317], ["O", 0.5069, 0.5009, 0.6164], ["N", 0.6888, 0.4596, 0.8462], ["O", 0.1717, 0.4494, 0.6942], ["O", 0.4981, 0.8425, 0.8963], ["O", 0.3152, 0.9621, 0.7923], ["La", 0.0245, 0.3664, 0.6502], ["Mg", 0.0162, 0.8417, 0.9452], ["Mg", 0.4768, 0.3053, 0.6958], ["O", 0.1906, 0.664, 0.8119], ["Mg", 0.3216, 0.4929, 0.9513], ["Mg", 0.3442, 0.0298, 0.9427], ["N", 0.8358, 0.3513, 0.914]]}, "structure_after_r2scan": {"lattice_angstrom": [[9.228, 5.328, 0.0], [-9.228, 5.328, 0.0], [0.0, 0.0, 47.103]], "sites_fractional": [["Si", 0.9993, 0.5058, 0.5845], ["Si", 0.1694, 0.835, 0.5825], ["Si", 0.0034, 0.0008, 0.5804], ["Si", 0.1698, 0.3329, 0.5824], ["Si", 0.3315, 0.6607, 0.584], ["Si", 0.336, 0.1682, 0.5805], ["Si", 0.5013, 0.4993, 0.5806], ["Si", 0.6706, 0.8386, 0.5826], ["Si", 0.5017, 0.9972, 0.5818], ["Si", 0.6639, 0.3301, 0.5826], ["Si", 0.8329, 0.6677, 0.5808], ["Si", 0.8347, 0.1707, 0.5814], ["C", 0.1675, 0.6665, 0.5692], ["C", 0.337, 0.0017, 0.5685], ["C", 0.1685, 0.1673, 0.5682], ["C", 0.3338, 0.4978, 0.5686], ["C", 0.4992, 0.8307, 0.5692], ["C", 0.5007, 0.3337, 0.5677], ["C", 0.6671, 0.6686, 0.5685], ["C", 0.8374, 0.0045, 0.5685], ["C", 0.667, 0.1651, 0.5685], ["C", 0.8322, 0.4998, 0.5691], ["C", 0.0005, 0.8332, 0.5682], ["C", 0.003, 0.3375, 0.5702], ["Si", 0.1666, 0.6662, 0.5291], ["Si", 0.3343, 1.0, 0.5284], ["Si", 0.167, 0.1671, 0.5281], ["Si", 0.333, 0.4996, 0.5285], ["Si", 0.4993, 0.8325, 0.5289], ["Si", 0.5002, 0.3334, 0.5281], ["Si", 0.6665, 0.667, 0.5283], ["Si", 0.8338, 0.0008, 0.5283], ["Si", 0.6664, 0.1661, 0.5284], ["Si", 0.8334, 0.4999, 0.5288], ["Si", 1.0, 0.8329, 0.5282], ["Si", 0.0009, 0.3347, 0.529], ["C", 0.1667, 0.5, 0.5151], ["C", 0.3333, 0.8333, 0.5151], ["C", 0.1667, 1.0, 0.5151], ["C", 0.3333, 0.3333, 0.5151], ["C", 0.5, 0.6667, 0.5151], ["C", 0.5, 0.1667, 0.5151], ["C", 0.6667, 0.5, 0.5151], ["C", 0.8333, 0.8333, 0.5151], ["C", 0.6667, 1.0, 0.5151], ["C", 0.8333, 0.3333, 0.5151], ["C", 0.0, 0.6667, 0.5151], ["C", 0.0, 0.1667, 0.5151], ["Si", 0.1667, 0.5, 0.4749], ["Si", 0.3333, 0.8333, 0.4749], ["Si", 0.1667, 1.0, 0.4749], ["Si", 0.3333, 0.3333, 0.4749], ["Si", 0.5, 0.6667, 0.4749], ["Si", 0.5, 0.1667, 0.4749], ["Si", 0.6667, 0.5, 0.4749], ["Si", 0.8333, 0.8333, 0.4749], ["Si", 0.6667, 1.0, 0.4749], ["Si", 0.8333, 0.3333, 0.4749], ["Si", 0.0, 0.6667, 0.4749], ["Si", 0.0, 0.1667, 0.4749], ["C", 0.1667, 0.6667, 0.4615], ["C", 0.3333, 0.0, 0.4615], ["C", 0.1667, 0.1667, 0.4615], ["C", 0.3333, 0.5, 0.4615], ["C", 0.5, 0.8333, 0.4615], ["C", 0.5, 0.3333, 0.4615], ["C", 0.6667, 0.6667, 0.4615], ["C", 0.8333, 0.0, 0.4615], ["C", 0.6667, 0.1667, 0.4615], ["C", 0.8333, 0.5, 0.4615], ["C", 0.0, 0.8333, 0.4615], ["C", 0.0, 0.3333, 0.4615], ["Si", 0.1667, 0.6667, 0.4214], ["Si", 0.3333, 0.0, 0.4214], ["Si", 0.1667, 0.1667, 0.4214], ["Si", 0.3333, 0.5, 0.4214], ["Si", 0.5, 0.8333, 0.4214], ["Si", 0.5, 0.3333, 0.4214], ["Si", 0.6667, 0.6667, 0.4214], ["Si", 0.8333, 0.0, 0.4214], ["Si", 0.6667, 0.1667, 0.4214], ["Si", 0.8333, 0.5, 0.4214], ["Si", 0.0, 0.8333, 0.4214], ["Si", 0.0, 0.3333, 0.4214], ["C", 1.0, 0.5, 0.4082], ["C", 0.1667, 0.8333, 0.4082], ["C", 0.0, 0.0, 0.4082], ["C", 0.1667, 0.3333, 0.4082], ["C", 0.3333, 0.6667, 0.4082], ["C", 0.3333, 0.1667, 0.4082], ["C", 0.5, 0.5, 0.4082], ["C", 0.6667, 0.8333, 0.4082], ["C", 0.5, 1.0, 0.4082], ["C", 0.6667, 0.3333, 0.4082], ["C", 0.8333, 0.6667, 0.4082], ["C", 0.8333, 0.1667, 0.4082], ["Si", 1.0, 0.5, 0.368], ["Si", 0.1667, 0.8333, 0.368], ["Si", 0.0, 0.0, 0.368], ["Si", 0.1667, 0.3333, 0.368], ["Si", 0.3333, 0.6667, 0.368], ["Si", 0.3333, 0.1667, 0.368], ["Si", 0.5, 0.5, 0.368], ["Si", 0.6667, 0.8333, 0.368], ["Si", 0.5, 1.0, 0.368], ["Si", 0.6667, 0.3333, 0.368], ["Si", 0.8333, 0.6667, 0.368], ["Si", 0.8333, 0.1667, 0.368], ["C", 0.1667, 0.6667, 0.3546], ["C", 0.3333, 0.0, 0.3546], ["C", 0.1667, 0.1667, 0.3546], ["C", 0.3333, 0.5, 0.3546], ["C", 0.5, 0.8333, 0.3546], ["C", 0.5, 0.3333, 0.3546], ["C", 0.6667, 0.6667, 0.3546], ["C", 0.8333, 0.0, 0.3546], ["C", 0.6667, 0.1667, 0.3546], ["C", 0.8333, 0.5, 0.3546], ["C", 0.0, 0.8333, 0.3546], ["C", 0.0, 0.3333, 0.3546], ["H", 0.1667, 0.6667, 0.3319], ["H", 0.3333, 0.0, 0.3319], ["H", 0.1667, 0.1667, 0.3319], ["H", 0.3333, 0.5, 0.3319], ["H", 0.5, 0.8333, 0.3319], ["H", 0.5, 0.3333, 0.3319], ["H", 0.6667, 0.6667, 0.3319], ["H", 0.8333, 0.0, 0.3319], ["H", 0.6667, 0.1667, 0.3319], ["H", 0.8333, 0.5, 0.3319], ["H", 0.0, 0.8333, 0.3319], ["H", 0.0, 0.3333, 0.3319], ["Si", 0.9956, 0.4965, 0.001], ["Si", 0.1689, 0.8374, 0.0013], ["Si", 0.9984, 0.9974, 0.0022], ["Si", 0.1591, 0.3281, 0.998], ["Si", 0.3321, 0.6678, 0.9979], ["Si", 0.333, 0.1683, 0.0006], ["Si", 0.4983, 0.4981, 0.9984], ["Si", 0.6616, 0.8275, 0.9993], ["Si", 0.5006, 0.0, 0.9968], ["Si", 0.6655, 0.3333, 0.0009], ["Si", 0.8355, 0.6668, 0.9982], ["Si", 0.8286, 0.167, 0.002], ["C", 0.1647, 0.6665, 0.0127], ["C", 0.3359, 0.0023, 0.013], ["C", 0.165, 0.166, 0.0133], ["C", 0.3294, 0.4979, 0.0119], ["C", 0.499, 0.8332, 0.0121], ["C", 0.499, 0.3333, 0.0134], ["C", 0.6665, 0.6654, 0.0124], ["C", 0.8294, 0.9974, 0.0129], ["C", 0.6627, 0.1656, 0.0136], ["C", 0.8317, 0.4997, 0.0135], ["C", 0.0, 0.8325, 0.0139], ["C", 0.9976, 0.3316, 0.0138], ["Si", 0.1665, 0.6665, 0.0532], ["Si", 0.3345, 0.0007, 0.0532], ["Si", 0.1669, 0.1671, 0.0535], ["Si", 0.3325, 0.4996, 0.0525], ["Si", 0.4998, 0.8332, 0.0527], ["Si", 0.4998, 0.3335, 0.0534], ["Si", 0.6664, 0.6662, 0.0528], ["Si", 0.8319, 0.9988, 0.0535], ["Si", 0.6651, 0.166, 0.0535], ["Si", 0.8329, 0.5002, 0.0535], ["Si", 0.9998, 0.8326, 0.0537], ["Si", 0.0002, 0.3334, 0.0537], ["C", 0.1667, 0.5, 0.0667], ["C", 0.3333, 0.8333, 0.0667], ["C", 0.1667, 1.0, 0.0667], ["C", 0.3333, 0.3333, 0.0667], ["C", 0.5, 0.6667, 0.0667], ["C", 0.5, 0.1667, 0.0667], ["C", 0.6667, 0.5, 0.0667], ["C", 0.8333, 0.8333, 0.0667], ["C", 0.6667, 1.0, 0.0667], ["C", 0.8333, 0.3333, 0.0667], ["C", 0.0, 0.6667, 0.0667], ["C", 0.0, 0.1667, 0.0667], ["Si", 0.1667, 0.5, 0.1069], ["Si", 0.3333, 0.8333, 0.1069], ["Si", 0.1667, 1.0, 0.1069], ["Si", 0.3333, 0.3333, 0.1069], ["Si", 0.5, 0.6667, 0.1069], ["Si", 0.5, 0.1667, 0.1069], ["Si", 0.6667, 0.5, 0.1069], ["Si", 0.8333, 0.8333, 0.1069], ["Si", 0.6667, 1.0, 0.1069], ["Si", 0.8333, 0.3333, 0.1069], ["Si", 0.0, 0.6667, 0.1069], ["Si", 0.0, 0.1667, 0.1069], ["C", 0.1667, 0.6667, 0.1203], ["C", 0.3333, 0.0, 0.1203], ["C", 0.1667, 0.1667, 0.1203], ["C", 0.3333, 0.5, 0.1203], ["C", 0.5, 0.8333, 0.1203], ["C", 0.5, 0.3333, 0.1203], ["C", 0.6667, 0.6667, 0.1203], ["C", 0.8333, 0.0, 0.1203], ["C", 0.6667, 0.1667, 0.1203], ["C", 0.8333, 0.5, 0.1203], ["C", 0.0, 0.8333, 0.1203], ["C", 0.0, 0.3333, 0.1203], ["Si", 0.1667, 0.6667, 0.1604], ["Si", 0.3333, 0.0, 0.1604], ["Si", 0.1667, 0.1667, 0.1604], ["Si", 0.3333, 0.5, 0.1604], ["Si", 0.5, 0.8333, 0.1604], ["Si", 0.5, 0.3333, 0.1604], ["Si", 0.6667, 0.6667, 0.1604], ["Si", 0.8333, 0.0, 0.1604], ["Si", 0.6667, 0.1667, 0.1604], ["Si", 0.8333, 0.5, 0.1604], ["Si", 0.0, 0.8333, 0.1604], ["Si", 0.0, 0.3333, 0.1604], ["C", 1.0, 0.5, 0.1736], ["C", 0.1667, 0.8333, 0.1736], ["C", 0.0, 0.0, 0.1736], ["C", 0.1667, 0.3333, 0.1736], ["C", 0.3333, 0.6667, 0.1736], ["C", 0.3333, 0.1667, 0.1736], ["C", 0.5, 0.5, 0.1736], ["C", 0.6667, 0.8333, 0.1736], ["C", 0.5, 1.0, 0.1736], ["C", 0.6667, 0.3333, 0.1736], ["C", 0.8333, 0.6667, 0.1736], ["C", 0.8333, 0.1667, 0.1736], ["Si", 1.0, 0.5, 0.2138], ["Si", 0.1667, 0.8333, 0.2138], ["Si", 0.0, 0.0, 0.2138], ["Si", 0.1667, 0.3333, 0.2138], ["Si", 0.3333, 0.6667, 0.2138], ["Si", 0.3333, 0.1667, 0.2138], ["Si", 0.5, 0.5, 0.2138], ["Si", 0.6667, 0.8333, 0.2138], ["Si", 0.5, 1.0, 0.2138], ["Si", 0.6667, 0.3333, 0.2138], ["Si", 0.8333, 0.6667, 0.2138], ["Si", 0.8333, 0.1667, 0.2138], ["C", 0.1667, 0.6667, 0.2272], ["C", 0.3333, 0.0, 0.2272], ["C", 0.1667, 0.1667, 0.2272], ["C", 0.3333, 0.5, 0.2272], ["C", 0.5, 0.8333, 0.2272], ["C", 0.5, 0.3333, 0.2272], ["C", 0.6667, 0.6667, 0.2272], ["C", 0.8333, 0.0, 0.2272], ["C", 0.6667, 0.1667, 0.2272], ["C", 0.8333, 0.5, 0.2272], ["C", 0.0, 0.8333, 0.2272], ["C", 0.0, 0.3333, 0.2272], ["H", 0.1667, 0.6667, 0.2499], ["H", 0.3333, 0.0, 0.2499], ["H", 0.1667, 0.1667, 0.2499], ["H", 0.3333, 0.5, 0.2499], ["H", 0.5, 0.8333, 0.2499], ["H", 0.5, 0.3333, 0.2499], ["H", 0.6667, 0.6667, 0.2499], ["H", 0.8333, 0.0, 0.2499], ["H", 0.6667, 0.1667, 0.2499], ["H", 0.8333, 0.5, 0.2499], ["H", 0.0, 0.8333, 0.2499], ["H", 0.0, 0.3333, 0.2499], ["N", 0.9587, 0.5615, 0.7209], ["N", 0.6132, 0.2787, 0.729], ["O", 0.3449, 0.2247, 0.831], ["O", 0.9999, 0.7901, 0.8197], ["Mg", 0.7208, 0.5997, 0.877], ["La", 0.1281, 0.7073, 0.7654], ["Mg", 0.5128, 0.3383, 0.9436], ["O", 0.3312, 0.2861, 0.7299], ["Mg", 0.1363, 0.1762, 0.8214], ["Mg", 0.3418, 0.013, 0.6346], ["Mg", 0.0067, 0.9206, 0.7891], ["Mg", 0.4983, 0.3347, 0.6377], ["Mg", 0.0045, 0.837, 0.6355], ["Mg", 0.5183, 0.7068, 0.8625], ["Mg", 0.0376, 0.7101, 0.6911], ["N", 0.1458, 0.9929, 0.9143], ["Mg", 0.8865, 0.889, 0.8377], ["Mg", 0.8771, 0.2244, 0.8836], ["N", 0.8847, 0.0821, 0.9118], ["Mg", 0.8878, 0.1564, 0.7067], ["Mg", 0.2977, 0.9542, 0.6897], ["O", 0.8293, 0.6729, 0.6168], ["N", 0.6827, 0.8505, 0.6184], ["Mg", 0.6781, 0.6315, 0.6899], ["Mg", 0.1838, 0.6881, 0.6348], ["Mg", 0.9185, 0.1997, 0.7854], ["Mg", 0.9715, 0.3132, 0.9434], ["N", 0.6874, 0.1105, 0.8602], ["O", 0.6642, 0.8262, 0.9626], ["O", 0.531, 0.8161, 0.7608], ["Mg", 0.2003, 0.2685, 0.6988], ["Mg", 0.2051, 0.8202, 0.8266], ["O", 0.1808, 0.1117, 0.7808], ["Mg", 0.7792, 0.4111, 0.6997], ["O", 0.9798, 0.8342, 0.7525], ["O", 0.8894, 0.761, 0.6757], ["Mg", 0.673, 0.1799, 0.9431], ["O", 0.0632, 0.0577, 0.8551], ["O", 0.99, 0.4888, 0.9657], ["O", 0.3896, 0.5258, 0.8416], ["Mg", 0.7063, 0.9498, 0.8891], ["La", 0.7632, 0.8841, 0.7484], ["Mg", 0.4801, 0.9431, 0.8643], ["O", 0.031, 0.397, 0.8639], ["Mg", 0.6635, 0.1682, 0.6379], ["La", 0.3785, 0.6724, 0.7046], ["O", 0.3389, 0.3121, 0.6663], ["Mg", 0.1511, 0.1467, 0.9459], ["O", 0.665, 0.6211, 0.7321], ["Mg", 0.493, 0.83, 0.9416], ["O", 0.4531, 0.439, 0.7841], ["O", 0.0248, 0.0813, 0.72], ["N", 0.8565, 0.98, 0.799], ["La", 0.4031, 0.6497, 0.7955], ["O", 0.9746, 0.1186, 0.6666], ["N", 0.993, 0.5128, 0.6217], ["Mg", 0.7846, 0.3385, 0.7602], ["O", 0.3368, 0.1726, 0.616], ["Mg", 0.6709, 0.6476, 0.9447], ["Mg", 0.0641, 0.4486, 0.7277], ["Mg", 0.3616, 0.4973, 0.6418], ["La", 0.5169, 0.026, 0.7588], ["N", 0.6532, 0.3215, 0.618], ["Mg", 0.8299, 0.495, 0.9423], ["O", 0.6673, 0.5004, 0.9129], ["O", 0.011, 0.0054, 0.6161], ["O", 0.6678, 0.3343, 0.9656], ["O", 0.1774, 0.8478, 0.9658], ["O", 0.6593, 0.4522, 0.6723], ["O", 0.1773, 0.3243, 0.6181], ["O", 0.3313, 0.1728, 0.965], ["N", 0.4978, 0.4938, 0.9624], ["Mg", 0.6658, 0.3249, 0.8915], ["Mg", 0.4938, 0.4264, 0.8261], ["O", 0.8591, 0.533, 0.7786], ["N", 0.7509, 0.7969, 0.8708], ["Mg", 0.8536, 0.5813, 0.8177], ["O", 0.0701, 0.6685, 0.9133], ["O", 0.6818, 0.0055, 0.7171], ["N", 0.5247, 0.6681, 0.6706], ["O", 0.2777, 0.939, 0.7303], ["N", 0.3293, 0.6447, 0.6202], ["La", 0.3048, 0.1556, 0.8779], ["Mg", 0.5314, 0.4143, 0.7477], ["Mg", 0.2488, 0.3207, 0.7688], ["O", 0.2331, 0.7529, 0.6773], ["Mg", 0.6221, 0.1311, 0.6992], ["O", 0.1662, 0.9945, 0.6679], ["Mg", 0.8051, 0.4969, 0.6348], ["Mg", 0.8337, 0.0058, 0.9507], ["Mg", 0.1617, 0.4645, 0.8337], ["N", 0.1734, 0.8464, 0.6179], ["Mg", 0.1506, 0.665, 0.9505], ["Mg", 0.3459, 0.1203, 0.7994], ["O", 0.2372, 0.5719, 0.7512], ["N", 0.8483, 0.6704, 0.9622], ["Mg", 0.1632, 0.8396, 0.8934], ["Mg", 0.1773, 0.1579, 0.6399], ["Mg", 0.6896, 0.0053, 0.8207], ["N", 0.7022, 0.1764, 0.7925], ["Mg", 0.9674, 0.9777, 0.8918], ["N", 0.1432, 0.3148, 0.9612], ["Mg", 0.9917, 0.9667, 0.686], ["Mg", 0.8429, 0.6289, 0.7443], ["Mg", 0.9928, 0.4988, 0.8917], ["O", 0.4749, 0.1043, 0.6715], ["O", 0.9943, 0.9918, 0.9669], ["Mg", 0.7041, 0.2637, 0.8321], ["Mg", 0.6603, 0.6742, 0.6342], ["O", 0.5039, 0.9936, 0.6182], ["O", 0.1223, 0.3272, 0.8011], ["O", 0.833, 0.1738, 0.6173], ["O", 0.7983, 0.2552, 0.6782], ["O", 0.8212, 0.165, 0.9671], ["Mg", 0.1657, 0.0401, 0.7405], ["N", 0.328, 0.6704, 0.9615], ["O", 0.2889, 0.926, 0.8618], ["Mg", 0.8532, 0.0185, 0.6328], ["O", 0.923, 0.268, 0.7451], ["N", 0.5047, 0.005, 0.9603], ["O", 0.4813, 0.1915, 0.9124], ["Mg", 0.5022, 0.8126, 0.6361], ["O", 0.5049, 0.8295, 0.8317], ["O", 0.5071, 0.4976, 0.6162], ["N", 0.693, 0.4461, 0.8463], ["O", 0.1639, 0.4292, 0.6946], ["O", 0.498, 0.8228, 0.8964], ["O", 0.3154, 0.9316, 0.7923], ["La", 0.0205, 0.3584, 0.6496], ["Mg", 0.0151, 0.8418, 0.9464], ["Mg", 0.4712, 0.2846, 0.695], ["O", 0.1807, 0.636, 0.8125], ["Mg", 0.3223, 0.4918, 0.9528], ["Mg", 0.3425, 0.0236, 0.9437], ["N", 0.8354, 0.3422, 0.9144]]}, "definitions": "The barrier for holes is the channel's valence edge less the insulator's, and that for electrons is the insulator's conduction edge less the channel's. By our own rule, the glass's valence edge passes over one filled level for every 20 anions, which in oxides usually puts it 0.2 to 0.7 eV under the highest, and with nitrogen can put it further. Its conduction edge passes over up to as many empty levels that are spread over fewer than ten atoms.", "run_times": ["r²SCAN and HSE06 on the channel's crystal (8 atoms): 8 s on 16 vCPUs (Intel Xeon).", "melt, quench and vibrations of the glass with PET-MAD, 6 runs (132 atoms): 1,288 to 1,425 s each on 4 vCPUs (Intel Xeon).", "r²SCAN relaxation of the glass in the DFT code, 6 runs (132 atoms): 103 to 543 s each on 16 vCPUs (AMD EPYC).", "levels of the glass in the DFT code, once with HSE06 and twice with dielectric-dependent PBE0, 6 runs (132 atoms): 415 to 891 s each on 16 vCPUs (AMD EPYC, Intel Xeon).", "melt and quench of the insulator on the channel with PET-MAD, 10 runs (303 atoms): 1,131 to 2,499 s each on 16 vCPUs (AMD EPYC).", "r²SCAN relaxation of the stack in the DFT code, 10 runs (399 atoms): 291 to 1,221 s each on 16 vCPUs (Intel Xeon)."]}